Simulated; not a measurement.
{"formula": "Y2Ga4Al3", "space_group": "Cmce", "property": "electric field gradients and quadrupole couplings", "method": {"name": "r²SCAN", "program": "dft", "known_error": "In our tests on 74 crystals, 83 quadrupole couplings of various elements lay typically 10% from the measured ones, and within 25% four times in five, though small ones can be far off."}, "notes": ["The gradients are for atoms at rest. Vzz is the tensor's principal value of largest size. A coupling is the size of eQVzz/h, for the isotope's tabulated quadrupole moment Q (Stone, IAEA, INDC(NDS)-0833, 2021). A site's number counts its element's sites in the structure's order."], "caution": "Some of these results are doubtful; see the notes after them.", "structure": {"cell": {"a": 5.752, "b": 15.275, "c": 7.771}, "sites": [["Y", "8f", 0, 0.112, 0.4117], ["Ga", "8e", 0.25, 0.4478, 0.25], ["Ga", "8f", 0, 0.181, 0.0372], ["Al", "4a", 0, 0, 0], ["Al", "8e", 0.25, 0.2804, 0.25]], "relaxed_in": "r²SCAN", "starting_structure": "a calculated one from the Alexandria database"}, "values": {"sites": {"Y": {"Vzz_1e21_V_per_m2": 2.68, "asymmetry": 0.01}, "Ga1": {"Vzz_1e21_V_per_m2": 5.88, "asymmetry": 0.3, "isotope": "69Ga", "quadrupole_coupling_size_MHz": 24.3, "highest_NQR_line_MHz": 12.3}, "Ga2": {"Vzz_1e21_V_per_m2": 3.48, "asymmetry": 0.71, "isotope": "69Ga", "quadrupole_coupling_size_MHz": 14.4, "highest_NQR_line_MHz": 7.78}, "Al1": {"Vzz_1e21_V_per_m2": 2.12, "asymmetry": 0.37, "Vzz_axis": "at 90° to its shortest bond (to Ga)", "isotope": "27Al", "quadrupole_coupling_size_MHz": 7.51, "highest_NQR_line_MHz": 2.2}, "Al2": {"Vzz_1e21_V_per_m2": -1.41, "asymmetry": 0.21, "Vzz_axis": "along b (towards a neighbouring Ga)", "isotope": "27Al", "quadrupole_coupling_size_MHz": 5.0, "highest_NQR_line_MHz": 1.49}}}, "ground_state": {"method": "r²SCAN", "program": "dft", "energy_above_hull_meV_per_atom": 26, "magnetic_order": "none"}, "notes_on_the_results": {"notes": ["By Löwdin's projections, Al1's p orbital along the axis of Vzz holds 0.65 electrons, and the two across it 0.73 each on average; Al2's p orbital along the axis of Vzz holds 0.75 electrons, and the two across it 0.68 each on average. These counts move charge from anions to cations, so they compare only between sites with like neighbours, and to about 0.03 electron. In our tests an imbalance of under 0.2 electron followed the gradient poorly.", "At Y, Ga1 and Ga2, a coarser mesh of k-points may change the gradient by up to a quarter, or by 0.04 × 10²¹ V/m² where it is small."]}, "run_times": {"this_property": ["r²SCAN single point with electric field gradients, 2 runs (18 atoms): 19 s (300 k-points) and 25 s (600 k-points) on 16 vCPUs (AMD EPYC).", "r²SCAN single point (18 atoms, 300 k-points): 25 s on 16 vCPUs (AMD EPYC).", "Together these used 18 vCPU-minutes."]}}